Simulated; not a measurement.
{"material": "amorphous B₀.₇La₀.₃O₁.₀₉N₀.₂₇ on GaN", "family": "amorphous insulators on GaN and silicon carbide", "design": {"channel": "GaN", "host": "B", "guest": "La", "share": 0.3, "nitrogen": 0.2}, "what": "one periodic stack of amorphous B₀.₇La₀.₃O₁.₀₉N₀.₂₇ and GaN(0001), with two interfaces", "formula": "Ga120La16B38H18N136O66", "method": "Quenched from the melt with the learned potential PET-MAD, and partly relaxed in r²SCAN with the channel's inner planes held. The barriers use this stack's line-up, HSE06 edges for the channel, and dielectric-dependent PBE0 edges for the vibrating glass. The channel is two mirrored halves, whose backs are capped with hydrogen and face each other across a gap.", "check_against_measurements": {"summary": "Barriers for holes were compared with 18 photoemission values from three groups, mostly of simple oxides on GaN. A change of insulator within one group's values was 0.63 eV off, against 1.03 eV for predicting no change, but among the metal oxides alone it was hardly better than predicting no change. Barriers for electrons failed the same check (1.6 eV off, no better than no change), and oxynitrides, the interface's own dipole and the other properties are unchecked.", "properties": {"barrier for holes": {"bar": "missed, with an error in a change of 0.63 eV, where 0.5 was allowed and predicting no change gives 1.03", "least_change_taken_as_resolved": "0.65 eV"}}, "failed": {"barrier for electrons": "an error in a change of 1.63 eV, against a bar of 0.50 and 1.60 for predicting no change"}}, "caveats": ["The hybrid's gaps of these glasses can miss those of real films by about 2 eV either way. Silica's is 9.9 eV against a measured 8.9 (Afanas'ev and Stesmans, 2000), and MgO's barriers on GaN are 2.3 eV for holes and 0.1 for electrons, against a measured 1.2 and 2.8 (Supardan and colleagues, 2019)."], "caution": "Some of these results are doubtful; see the notes after them.", "quench_ps": 13.8, "barriers_ev": {"electrons": 2.799, "holes": 0.407}, "r2scan_gap_at_one_k_point_ev": 0.98, "largest_force_left_ev_angstrom": 0.242, "structure_from_learned_potential": {"lattice_angstrom": [[9.567, 5.524, 0.0], [-9.567, 5.524, 0.0], [0.0, 0.0, 47.342]], "sites_fractional": [["Ga", 0.0054, 0.5032, 0.5943], ["Ga", 0.1671, 0.8344, 0.5947], ["Ga", 0.9983, 0.0006, 0.5912], ["Ga", 0.1693, 0.3266, 0.5953], ["Ga", 0.3335, 0.6674, 0.5917], ["Ga", 0.3357, 0.1663, 0.5851], ["Ga", 0.5044, 0.5024, 0.5927], ["Ga", 0.6717, 0.8354, 0.5905], ["Ga", 0.5051, 0.0017, 0.5936], ["Ga", 0.6679, 0.3298, 0.593], ["Ga", 0.829, 0.6629, 0.5942], ["Ga", 0.8375, 0.165, 0.5851], ["N", 0.1679, 0.6699, 0.5787], ["N", 0.3379, 0.9997, 0.5792], ["N", 0.1683, 0.1645, 0.5779], ["N", 0.3325, 0.4965, 0.5808], ["N", 0.5024, 0.8347, 0.5799], ["N", 0.503, 0.3342, 0.5786], ["N", 0.6678, 0.6677, 0.5782], ["N", 0.8333, 0.9987, 0.5757], ["N", 0.6699, 0.1654, 0.5782], ["N", 0.835, 0.4972, 0.5807], ["N", 0.9973, 0.8308, 0.5805], ["N", 0.0058, 0.334, 0.5803], ["Ga", 0.1666, 0.6674, 0.538], ["Ga", 0.3333, 0.9975, 0.5373], ["Ga", 0.1653, 0.1667, 0.5367], ["Ga", 0.3332, 0.4993, 0.5386], ["Ga", 0.5003, 0.8336, 0.5379], ["Ga", 0.502, 0.3353, 0.5369], ["Ga", 0.6675, 0.6668, 0.5375], ["Ga", 0.8331, 0.9985, 0.5355], ["Ga", 0.6655, 0.1664, 0.5368], ["Ga", 0.8342, 0.5002, 0.5387], ["Ga", 0.9995, 0.8321, 0.5386], ["Ga", 0.0029, 0.3359, 0.5377], ["N", 0.0, 0.5, 0.5243], ["N", 0.1667, 0.8333, 0.5243], ["N", 0.0, 0.0, 0.5243], ["N", 0.1667, 0.3333, 0.5243], ["N", 0.3333, 0.6667, 0.5243], ["N", 0.3333, 0.1667, 0.5243], ["N", 0.5, 0.5, 0.5243], ["N", 0.6667, 0.8333, 0.5243], ["N", 0.5, 0.0, 0.5243], ["N", 0.6667, 0.3333, 0.5243], ["N", 0.8333, 0.6667, 0.5243], ["N", 0.8333, 0.1667, 0.5243], ["Ga", 0.0, 0.5, 0.4829], ["Ga", 0.1667, 0.8333, 0.4829], ["Ga", 0.0, 0.0, 0.4829], ["Ga", 0.1667, 0.3333, 0.4829], ["Ga", 0.3333, 0.6667, 0.4829], ["Ga", 0.3333, 0.1667, 0.4829], ["Ga", 0.5, 0.5, 0.4829], ["Ga", 0.6667, 0.8333, 0.4829], ["Ga", 0.5, 0.0, 0.4829], ["Ga", 0.6667, 0.3333, 0.4829], ["Ga", 0.8333, 0.6667, 0.4829], ["Ga", 0.8333, 0.1667, 0.4829], ["N", 0.1667, 0.6667, 0.4694], ["N", 0.3333, 1.0, 0.4694], ["N", 0.1667, 0.1667, 0.4694], ["N", 0.3333, 0.5, 0.4694], ["N", 0.5, 0.8333, 0.4694], ["N", 0.5, 0.3333, 0.4694], ["N", 0.6667, 0.6667, 0.4694], ["N", 0.8333, 1.0, 0.4694], ["N", 0.6667, 0.1667, 0.4694], ["N", 0.8333, 0.5, 0.4694], ["N", 0.0, 0.8333, 0.4694], ["N", 1.0, 0.3333, 0.4694], ["Ga", 0.1667, 0.6667, 0.4281], ["Ga", 0.3333, 1.0, 0.4281], ["Ga", 0.1667, 0.1667, 0.4281], ["Ga", 0.3333, 0.5, 0.4281], ["Ga", 0.5, 0.8333, 0.4281], ["Ga", 0.5, 0.3333, 0.4281], ["Ga", 0.6667, 0.6667, 0.4281], ["Ga", 0.8333, 1.0, 0.4281], ["Ga", 0.6667, 0.1667, 0.4281], ["Ga", 0.8333, 0.5, 0.4281], ["Ga", 0.0, 0.8333, 0.4281], ["Ga", 1.0, 0.3333, 0.4281], ["N", 0.0, 0.5, 0.4146], ["N", 0.1667, 0.8333, 0.4146], ["N", 0.0, 0.0, 0.4146], ["N", 0.1667, 0.3333, 0.4146], ["N", 0.3333, 0.6667, 0.4146], ["N", 0.3333, 0.1667, 0.4146], ["N", 0.5, 0.5, 0.4146], ["N", 0.6667, 0.8333, 0.4146], ["N", 0.5, 0.0, 0.4146], ["N", 0.6667, 0.3333, 0.4146], ["N", 0.8333, 0.6667, 0.4146], ["N", 0.8333, 0.1667, 0.4146], ["Ga", 0.0, 0.5, 0.3732], ["Ga", 0.1667, 0.8333, 0.3732], ["Ga", 0.0, 0.0, 0.3732], ["Ga", 0.1667, 0.3333, 0.3732], ["Ga", 0.3333, 0.6667, 0.3732], ["Ga", 0.3333, 0.1667, 0.3732], ["Ga", 0.5, 0.5, 0.3732], ["Ga", 0.6667, 0.8333, 0.3732], ["Ga", 0.5, 0.0, 0.3732], ["Ga", 0.6667, 0.3333, 0.3732], ["Ga", 0.8333, 0.6667, 0.3732], ["Ga", 0.8333, 0.1667, 0.3732], ["N", 0.1667, 0.6667, 0.3597], ["N", 0.3333, 1.0, 0.3597], ["N", 0.1667, 0.1667, 0.3597], ["N", 0.3333, 0.5, 0.3597], ["N", 0.5, 0.8333, 0.3597], ["N", 0.5, 0.3333, 0.3597], ["N", 0.6667, 0.6667, 0.3597], ["N", 0.8333, 1.0, 0.3597], ["N", 0.6667, 0.1667, 0.3597], ["N", 0.8333, 0.5, 0.3597], ["N", 0.0, 0.8333, 0.3597], ["N", 1.0, 0.3333, 0.3597], ["H", 0.3333, 1.0, 0.3381], ["H", 0.1667, 0.1667, 0.3381], ["H", 0.3333, 0.5, 0.3381], ["H", 0.5, 0.8333, 0.3381], ["H", 0.6667, 0.6667, 0.3381], ["H", 0.6667, 0.1667, 0.3381], ["H", 0.8333, 0.5, 0.3381], ["H", 0.0, 0.8333, 0.3381], ["H", 1.0, 0.3333, 0.3381], ["Ga", 0.9816, 0.4856, 0.0014], ["Ga", 0.1678, 0.828, 0.0071], ["Ga", 0.011, 0.003, 0.0], ["Ga", 0.1662, 0.3381, 0.0007], ["Ga", 0.3369, 0.6601, 0.9965], ["Ga", 0.3365, 0.1691, 0.9997], ["Ga", 0.5119, 0.5028, 0.9987], ["Ga", 0.6619, 0.8331, 0.0017], ["Ga", 0.4995, 0.9941, 0.9997], ["Ga", 0.6915, 0.3394, 0.9996], ["Ga", 0.8333, 0.6679, 0.0037], ["Ga", 0.8353, 0.1601, 0.9986], ["N", 0.1623, 0.6558, 0.0111], ["N", 0.3344, 0.9988, 0.0132], ["N", 0.1711, 0.1724, 0.0134], ["N", 0.3408, 0.4972, 0.0127], ["N", 0.4925, 0.8267, 0.0144], ["N", 0.5118, 0.3327, 0.0106], ["N", 0.6666, 0.6703, 0.0147], ["N", 0.8379, 0.9943, 0.0131], ["N", 0.6672, 0.1608, 0.0124], ["N", 0.8339, 0.5073, 0.0177], ["N", 0.0045, 0.835, 0.0145], ["N", 0.9967, 0.3277, 0.0147], ["Ga", 0.1665, 0.6629, 0.0548], ["Ga", 0.3356, 0.0018, 0.0554], ["Ga", 0.1671, 0.1679, 0.0548], ["Ga", 0.335, 0.4999, 0.0542], ["Ga", 0.4986, 0.832, 0.055], ["Ga", 0.5026, 0.3343, 0.0537], ["Ga", 0.6656, 0.6669, 0.0555], ["Ga", 0.834, 0.9996, 0.0546], ["Ga", 0.6673, 0.1661, 0.0543], ["Ga", 0.8331, 0.5003, 0.0571], ["Ga", 0.9992, 0.8339, 0.0561], ["Ga", 0.9992, 0.3317, 0.0553], ["N", 0.0, 0.5, 0.0684], ["N", 0.1667, 0.8333, 0.0684], ["N", 0.0, 0.0, 0.0684], ["N", 0.1667, 0.3333, 0.0684], ["N", 0.3333, 0.6667, 0.0684], ["N", 0.3333, 0.1667, 0.0684], ["N", 0.5, 0.5, 0.0684], ["N", 0.6667, 0.8333, 0.0684], ["N", 0.5, 0.0, 0.0684], ["N", 0.6667, 0.3333, 0.0684], ["N", 0.8333, 0.6667, 0.0684], ["N", 0.8333, 0.1667, 0.0684], ["Ga", 0.0, 0.5, 0.1097], ["Ga", 0.1667, 0.8333, 0.1097], ["Ga", 0.0, 0.0, 0.1097], ["Ga", 0.1667, 0.3333, 0.1097], ["Ga", 0.3333, 0.6667, 0.1097], ["Ga", 0.3333, 0.1667, 0.1097], ["Ga", 0.5, 0.5, 0.1097], ["Ga", 0.6667, 0.8333, 0.1097], ["Ga", 0.5, 0.0, 0.1097], ["Ga", 0.6667, 0.3333, 0.1097], ["Ga", 0.8333, 0.6667, 0.1097], ["Ga", 0.8333, 0.1667, 0.1097], ["N", 0.1667, 0.6667, 0.1232], ["N", 0.3333, 1.0, 0.1232], ["N", 0.1667, 0.1667, 0.1232], ["N", 0.3333, 0.5, 0.1232], ["N", 0.5, 0.8333, 0.1232], ["N", 0.5, 0.3333, 0.1232], ["N", 0.6667, 0.6667, 0.1232], ["N", 0.8333, 1.0, 0.1232], ["N", 0.6667, 0.1667, 0.1232], ["N", 0.8333, 0.5, 0.1232], ["N", 0.0, 0.8333, 0.1232], ["N", 1.0, 0.3333, 0.1232], ["Ga", 0.1667, 0.6667, 0.1646], ["Ga", 0.3333, 1.0, 0.1646], ["Ga", 0.1667, 0.1667, 0.1646], ["Ga", 0.3333, 0.5, 0.1646], ["Ga", 0.5, 0.8333, 0.1646], ["Ga", 0.5, 0.3333, 0.1646], ["Ga", 0.6667, 0.6667, 0.1646], ["Ga", 0.8333, 1.0, 0.1646], ["Ga", 0.6667, 0.1667, 0.1646], ["Ga", 0.8333, 0.5, 0.1646], ["Ga", 0.0, 0.8333, 0.1646], ["Ga", 1.0, 0.3333, 0.1646], ["N", 0.0, 0.5, 0.1781], ["N", 0.1667, 0.8333, 0.1781], ["N", 0.0, 0.0, 0.1781], ["N", 0.1667, 0.3333, 0.1781], ["N", 0.3333, 0.6667, 0.1781], ["N", 0.3333, 0.1667, 0.1781], ["N", 0.5, 0.5, 0.1781], ["N", 0.6667, 0.8333, 0.1781], ["N", 0.5, 0.0, 0.1781], ["N", 0.6667, 0.3333, 0.1781], ["N", 0.8333, 0.6667, 0.1781], ["N", 0.8333, 0.1667, 0.1781], ["Ga", 0.0, 0.5, 0.2194], ["Ga", 0.1667, 0.8333, 0.2194], ["Ga", 0.0, 0.0, 0.2194], ["Ga", 0.1667, 0.3333, 0.2194], ["Ga", 0.3333, 0.6667, 0.2194], ["Ga", 0.3333, 0.1667, 0.2194], ["Ga", 0.5, 0.5, 0.2194], ["Ga", 0.6667, 0.8333, 0.2194], ["Ga", 0.5, 0.0, 0.2194], ["Ga", 0.6667, 0.3333, 0.2194], ["Ga", 0.8333, 0.6667, 0.2194], ["Ga", 0.8333, 0.1667, 0.2194], ["N", 0.1667, 0.6667, 0.233], ["N", 0.3333, 1.0, 0.233], ["N", 0.1667, 0.1667, 0.233], ["N", 0.3333, 0.5, 0.233], ["N", 0.5, 0.8333, 0.233], ["N", 0.5, 0.3333, 0.233], ["N", 0.6667, 0.6667, 0.233], ["N", 0.8333, 1.0, 0.233], ["N", 0.6667, 0.1667, 0.233], ["N", 0.8333, 0.5, 0.233], ["N", 0.0, 0.8333, 0.233], ["N", 1.0, 0.3333, 0.233], ["H", 0.3333, 1.0, 0.2545], ["H", 0.1667, 0.1667, 0.2545], ["H", 0.3333, 0.5, 0.2545], ["H", 0.5, 0.8333, 0.2545], ["H", 0.6667, 0.6667, 0.2545], ["H", 0.6667, 0.1667, 0.2545], ["H", 0.8333, 0.5, 0.2545], ["H", 0.0, 0.8333, 0.2545], ["H", 1.0, 0.3333, 0.2545], ["O", 0.3311, 0.6824, 0.6309], ["O", 0.6564, 0.5551, 0.6738], ["O", 0.1824, 0.0759, 0.8046], ["O", 0.3283, 0.9651, 0.7738], ["La", 0.4543, 0.8584, 0.7463], ["N", 0.1725, 0.6347, 0.6725], ["B", 0.3134, 0.3971, 0.7753], ["O", 0.328, 0.255, 0.8371], ["O", 0.5424, 0.7334, 0.7831], ["O", 0.4152, 0.4235, 0.885], ["O", 0.6974, 0.0902, 0.8293], ["La", 0.2245, 0.1521, 0.8883], ["O", 0.9588, 0.0464, 0.7135], ["O", 0.2168, 0.6429, 0.7227], ["O", 0.4311, 0.1772, 0.8026], ["O", 0.9089, 0.4986, 0.6763], ["O", 0.3382, 0.1392, 0.7126], ["O", 0.8262, 0.6626, 0.9655], ["La", 0.3701, 0.9109, 0.8963], ["B", 0.262, 0.704, 0.8296], ["O", 0.7902, 0.6347, 0.6323], ["B", 0.2029, 0.6187, 0.6425], ["O", 0.3804, 0.3375, 0.7623], ["O", 0.185, 0.8644, 0.6321], ["O", 0.4229, 0.8993, 0.7008], ["N", 0.0467, 0.7861, 0.8292], ["O", 0.6284, 0.838, 0.9626], ["N", 0.1207, 0.6016, 0.824], ["O", 0.1342, 0.3741, 0.9632], ["La", 0.9065, 0.3072, 0.9326], ["B", 0.6856, 0.1678, 0.7658], ["O", 0.0779, 0.7396, 0.7372], ["B", 0.1744, 0.8615, 0.8457], ["O", 0.2808, 0.824, 0.8434], ["B", 0.5567, 0.5649, 0.692], ["B", 0.6907, 0.766, 0.7258], ["O", 0.4882, 0.9567, 0.9613], ["B", 0.9868, 0.1938, 0.8847], ["O", 0.653, 0.2219, 0.9293], ["O", 0.5505, 0.8778, 0.9201], ["B", 0.1894, 0.0396, 0.9494], ["B", 0.5485, 0.1618, 0.6434], ["O", 0.8444, 0.3883, 0.9726], ["O", 0.007, 0.8818, 0.6891], ["B", 0.6018, 0.0101, 0.849], ["O", 0.5485, 0.0702, 0.8666], ["B", 0.7088, 0.6202, 0.9501], ["N", 0.8164, 0.2895, 0.7696], ["B", 0.1963, 0.5993, 0.9031], ["O", 0.633, 0.2841, 0.6302], ["B", 0.9235, 0.9701, 0.7377], ["O", 0.1992, 0.989, 0.9237], ["B", 0.1683, 0.4968, 0.7672], ["O", 0.161, 0.4828, 0.9202], ["La", 0.291, 0.4441, 0.846], ["O", 0.8257, 0.826, 0.7382], ["B", 0.8302, 0.7285, 0.9013], ["La", 0.8798, 0.1262, 0.7975], ["O", 0.7115, 0.8715, 0.6288], ["O", 0.4188, 0.4224, 0.6989], ["O", 0.691, 0.6366, 0.7942], ["La", 0.7541, 0.3018, 0.8582], ["N", 0.3258, 0.6264, 0.9572], ["B", 0.014, 0.6447, 0.8257], ["O", 0.2259, 0.466, 0.6957], ["B", 0.5534, 0.8941, 0.949], ["O", 0.8611, 0.187, 0.8842], ["B", 0.1079, 0.6367, 0.7401], ["B", 0.3073, 0.1667, 0.8157], ["O", 0.9174, 0.4509, 0.8919], ["O", 0.3147, 0.6533, 0.8877], ["O", 0.5355, 0.505, 0.6303], ["B", 0.3657, 0.507, 0.6895], ["La", 0.8486, 0.9482, 0.9321], ["O", 0.5534, 0.1667, 0.7636], ["B", 0.6713, 0.7512, 0.7936], ["N", 0.3822, 0.6909, 0.8231], ["O", 0.3843, 0.493, 0.7974], ["N", 0.0481, 0.5154, 0.7584], ["O", 0.174, 0.2791, 0.6328], ["B", 0.8918, 0.4286, 0.759], ["O", 0.055, 0.9933, 0.9613], ["B", 0.5171, 0.385, 0.8798], ["La", 0.6256, 0.4173, 0.7796], ["B", 0.2052, 0.5823, 0.6968], ["O", 0.8367, 0.9405, 0.6707], ["O", 0.8425, 0.1181, 0.9612], ["N", 0.473, 0.1555, 0.6684], ["La", 0.8649, 0.6409, 0.7045], ["O", 0.0873, 0.239, 0.8638], ["La", 0.2309, 0.9, 0.6764], ["B", 0.0206, 0.5387, 0.6608], ["O", 0.8181, 0.4922, 0.7482], ["B", 0.6592, 0.563, 0.6439], ["O", 0.5703, 0.536, 0.9602], ["O", 0.0001, 0.0326, 0.7609], ["B", 0.9888, 0.4658, 0.8217], ["N", 0.1779, 0.3737, 0.7662], ["O", 0.1187, 0.6661, 0.9023], ["O", 0.967, 0.3375, 0.825], ["B", 0.2123, 0.4987, 0.9493], ["O", 0.2932, 0.6262, 0.7744], ["N", 0.9692, 0.0423, 0.6279], ["B", 0.9695, 0.5913, 0.8954], ["O", 0.5454, 0.653, 0.8494], ["O", 0.7763, 0.8721, 0.8041], ["O", 0.631, 0.8412, 0.7203], ["B", 0.5735, 0.2481, 0.9151], ["B", 0.4231, 0.1716, 0.6918], ["O", 0.211, 0.9639, 0.8645], ["O", 0.3083, 0.1421, 0.9617], ["O", 0.0256, 0.157, 0.9101], ["B", 0.4299, 0.0941, 0.7803], ["B", 0.9728, 0.9902, 0.6856], ["O", 0.5623, 0.8727, 0.8547], ["La", 0.7821, 0.6854, 0.8457], ["O", 0.674, 0.0396, 0.7664], ["N", 0.4769, 0.6323, 0.6805], ["N", 0.4924, 0.2641, 0.897], ["La", 0.0734, 0.878, 0.7809], ["O", 0.6388, 0.6259, 0.719], ["O", 0.5253, 0.0316, 0.6327], ["N", 0.8978, 0.661, 0.8901], ["O", 0.6208, 0.4408, 0.8604], ["N", 0.7225, 0.681, 0.9228], ["B", 0.8414, 0.9479, 0.6416], ["B", 0.4005, 0.6347, 0.7943], ["La", 0.203, 0.2492, 0.7242], ["La", 0.5627, 0.8631, 0.6708], ["O", 0.0901, 0.1222, 0.6725], ["N", 0.0616, 0.5285, 0.6322], ["B", 0.0826, 0.1526, 0.6443], ["B", 0.5046, 0.7447, 0.8424], ["O", 0.8434, 0.8446, 0.8861], ["La", 0.4841, 0.6275, 0.9198], ["N", 0.8835, 0.5137, 0.8218]]}, "structure_after_r2scan": {"lattice_angstrom": [[9.567, 5.524, 0.0], [-9.567, 5.524, 0.0], [0.0, 0.0, 47.342]], "sites_fractional": [["Ga", 0.0027, 0.505, 0.5943], ["Ga", 0.1653, 0.8378, 0.5944], ["Ga", 0.9938, 0.0035, 0.5916], ["Ga", 0.1699, 0.3351, 0.5942], ["Ga", 0.331, 0.6704, 0.5916], ["Ga", 0.3338, 0.1659, 0.5863], ["Ga", 0.502, 0.5024, 0.5924], ["Ga", 0.6662, 0.8353, 0.5895], ["Ga", 0.5057, 0.0058, 0.5937], ["Ga", 0.6696, 0.33, 0.5933], ["Ga", 0.8249, 0.6637, 0.5948], ["Ga", 0.8473, 0.1595, 0.5911], ["N", 0.1654, 0.6723, 0.5784], ["N", 0.3382, 0.0016, 0.5787], ["N", 0.1667, 0.1664, 0.5787], ["N", 0.3331, 0.5013, 0.58], ["N", 0.4986, 0.8369, 0.5793], ["N", 0.5022, 0.3335, 0.5789], ["N", 0.6648, 0.6681, 0.578], ["N", 0.8305, 0.9946, 0.5747], ["N", 0.6777, 0.166, 0.5798], ["N", 0.8328, 0.5, 0.5805], ["N", 0.9934, 0.8331, 0.5807], ["N", 0.0041, 0.336, 0.5801], ["Ga", 0.166, 0.6675, 0.538], ["Ga", 0.3338, 0.9982, 0.5374], ["Ga", 0.1653, 0.1667, 0.5371], ["Ga", 0.3332, 0.5001, 0.5384], ["Ga", 0.4997, 0.8341, 0.5379], ["Ga", 0.5018, 0.3349, 0.5373], ["Ga", 0.6674, 0.6672, 0.5375], ["Ga", 0.8327, 0.9995, 0.5355], ["Ga", 0.6684, 0.1662, 0.5384], ["Ga", 0.8339, 0.5006, 0.5388], ["Ga", 0.9984, 0.8326, 0.5389], ["Ga", 0.0005, 0.3343, 0.5384], ["N", 0.0, 0.5, 0.5243], ["N", 0.1667, 0.8333, 0.5243], ["N", 0.0, 0.0, 0.5243], ["N", 0.1667, 0.3333, 0.5243], ["N", 0.3333, 0.6667, 0.5243], ["N", 0.3333, 0.1667, 0.5243], ["N", 0.5, 0.5, 0.5243], ["N", 0.6667, 0.8333, 0.5243], ["N", 0.5, 0.0, 0.5243], ["N", 0.6667, 0.3333, 0.5243], ["N", 0.8333, 0.6667, 0.5243], ["N", 0.8333, 0.1667, 0.5243], ["Ga", 0.0, 0.5, 0.4829], ["Ga", 0.1667, 0.8333, 0.4829], ["Ga", 0.0, 0.0, 0.4829], ["Ga", 0.1667, 0.3333, 0.4829], ["Ga", 0.3333, 0.6667, 0.4829], ["Ga", 0.3333, 0.1667, 0.4829], ["Ga", 0.5, 0.5, 0.4829], ["Ga", 0.6667, 0.8333, 0.4829], ["Ga", 0.5, 0.0, 0.4829], ["Ga", 0.6667, 0.3333, 0.4829], ["Ga", 0.8333, 0.6667, 0.4829], ["Ga", 0.8333, 0.1667, 0.4829], ["N", 0.1667, 0.6667, 0.4694], ["N", 0.3333, 1.0, 0.4694], ["N", 0.1667, 0.1667, 0.4694], ["N", 0.3333, 0.5, 0.4694], ["N", 0.5, 0.8333, 0.4694], ["N", 0.5, 0.3333, 0.4694], ["N", 0.6667, 0.6667, 0.4694], ["N", 0.8333, 1.0, 0.4694], ["N", 0.6667, 0.1667, 0.4694], ["N", 0.8333, 0.5, 0.4694], ["N", 0.0, 0.8333, 0.4694], ["N", 1.0, 0.3333, 0.4694], ["Ga", 0.1667, 0.6667, 0.4281], ["Ga", 0.3333, 1.0, 0.4281], ["Ga", 0.1667, 0.1667, 0.4281], ["Ga", 0.3333, 0.5, 0.4281], ["Ga", 0.5, 0.8333, 0.4281], ["Ga", 0.5, 0.3333, 0.4281], ["Ga", 0.6667, 0.6667, 0.4281], ["Ga", 0.8333, 1.0, 0.4281], ["Ga", 0.6667, 0.1667, 0.4281], ["Ga", 0.8333, 0.5, 0.4281], ["Ga", 0.0, 0.8333, 0.4281], ["Ga", 1.0, 0.3333, 0.4281], ["N", 0.0, 0.5, 0.4146], ["N", 0.1667, 0.8333, 0.4146], ["N", 0.0, 0.0, 0.4146], ["N", 0.1667, 0.3333, 0.4146], ["N", 0.3333, 0.6667, 0.4146], ["N", 0.3333, 0.1667, 0.4146], ["N", 0.5, 0.5, 0.4146], ["N", 0.6667, 0.8333, 0.4146], ["N", 0.5, 0.0, 0.4146], ["N", 0.6667, 0.3333, 0.4146], ["N", 0.8333, 0.6667, 0.4146], ["N", 0.8333, 0.1667, 0.4146], ["Ga", 0.0, 0.5, 0.3732], ["Ga", 0.1667, 0.8333, 0.3732], ["Ga", 0.0, 0.0, 0.3732], ["Ga", 0.1667, 0.3333, 0.3732], ["Ga", 0.3333, 0.6667, 0.3732], ["Ga", 0.3333, 0.1667, 0.3732], ["Ga", 0.5, 0.5, 0.3732], ["Ga", 0.6667, 0.8333, 0.3732], ["Ga", 0.5, 0.0, 0.3732], ["Ga", 0.6667, 0.3333, 0.3732], ["Ga", 0.8333, 0.6667, 0.3732], ["Ga", 0.8333, 0.1667, 0.3732], ["N", 0.1667, 0.6667, 0.3597], ["N", 0.3333, 1.0, 0.3597], ["N", 0.1667, 0.1667, 0.3597], ["N", 0.3333, 0.5, 0.3597], ["N", 0.5, 0.8333, 0.3597], ["N", 0.5, 0.3333, 0.3597], ["N", 0.6667, 0.6667, 0.3597], ["N", 0.8333, 1.0, 0.3597], ["N", 0.6667, 0.1667, 0.3597], ["N", 0.8333, 0.5, 0.3597], ["N", 0.0, 0.8333, 0.3597], ["N", 1.0, 0.3333, 0.3597], ["H", 0.3333, 1.0, 0.3381], ["H", 0.1667, 0.1667, 0.3381], ["H", 0.3333, 0.5, 0.3381], ["H", 0.5, 0.8333, 0.3381], ["H", 0.6667, 0.6667, 0.3381], ["H", 0.6667, 0.1667, 0.3381], ["H", 0.8333, 0.5, 0.3381], ["H", 0.0, 0.8333, 0.3381], ["H", 1.0, 0.3333, 0.3381], ["Ga", 0.9818, 0.4876, 0.0017], ["Ga", 0.1668, 0.8298, 0.0067], ["Ga", 0.0113, 0.0048, 0.0], ["Ga", 0.165, 0.3394, 0.9997], ["Ga", 0.3341, 0.6606, 0.996], ["Ga", 0.3368, 0.1711, 0.9996], ["Ga", 0.509, 0.5027, 0.9992], ["Ga", 0.659, 0.8336, 0.0003], ["Ga", 0.4995, 0.9975, 0.0002], ["Ga", 0.6902, 0.3405, 0.9984], ["Ga", 0.8306, 0.6709, 0.0032], ["Ga", 0.8352, 0.1618, 0.9977], ["N", 0.1614, 0.6579, 0.0117], ["N", 0.3334, 0.0005, 0.0135], ["N", 0.1708, 0.1744, 0.0134], ["N", 0.3386, 0.4979, 0.0127], ["N", 0.4915, 0.8279, 0.0141], ["N", 0.511, 0.3336, 0.0111], ["N", 0.6638, 0.6721, 0.0149], ["N", 0.8366, 0.9946, 0.0126], ["N", 0.6686, 0.1638, 0.0125], ["N", 0.8319, 0.51, 0.0173], ["N", 0.0034, 0.8362, 0.0145], ["N", 0.9966, 0.3285, 0.0147], ["Ga", 0.1664, 0.6632, 0.0546], ["Ga", 0.3353, 0.0019, 0.0553], ["Ga", 0.1671, 0.1686, 0.0545], ["Ga", 0.3344, 0.4997, 0.0539], ["Ga", 0.4985, 0.8318, 0.0546], ["Ga", 0.5028, 0.3343, 0.0535], ["Ga", 0.6653, 0.6675, 0.0553], ["Ga", 0.8335, 0.9992, 0.054], ["Ga", 0.6678, 0.1668, 0.054], ["Ga", 0.8326, 0.5007, 0.0566], ["Ga", 0.9989, 0.8338, 0.0558], ["Ga", 0.9992, 0.3314, 0.055], ["N", 0.0, 0.5, 0.0684], ["N", 0.1667, 0.8333, 0.0684], ["N", 0.0, 0.0, 0.0684], ["N", 0.1667, 0.3333, 0.0684], ["N", 0.3333, 0.6667, 0.0684], ["N", 0.3333, 0.1667, 0.0684], ["N", 0.5, 0.5, 0.0684], ["N", 0.6667, 0.8333, 0.0684], ["N", 0.5, 0.0, 0.0684], ["N", 0.6667, 0.3333, 0.0684], ["N", 0.8333, 0.6667, 0.0684], ["N", 0.8333, 0.1667, 0.0684], ["Ga", 0.0, 0.5, 0.1097], ["Ga", 0.1667, 0.8333, 0.1097], ["Ga", 0.0, 0.0, 0.1097], ["Ga", 0.1667, 0.3333, 0.1097], ["Ga", 0.3333, 0.6667, 0.1097], ["Ga", 0.3333, 0.1667, 0.1097], ["Ga", 0.5, 0.5, 0.1097], ["Ga", 0.6667, 0.8333, 0.1097], ["Ga", 0.5, 0.0, 0.1097], ["Ga", 0.6667, 0.3333, 0.1097], ["Ga", 0.8333, 0.6667, 0.1097], ["Ga", 0.8333, 0.1667, 0.1097], ["N", 0.1667, 0.6667, 0.1232], ["N", 0.3333, 1.0, 0.1232], ["N", 0.1667, 0.1667, 0.1232], ["N", 0.3333, 0.5, 0.1232], ["N", 0.5, 0.8333, 0.1232], ["N", 0.5, 0.3333, 0.1232], ["N", 0.6667, 0.6667, 0.1232], ["N", 0.8333, 1.0, 0.1232], ["N", 0.6667, 0.1667, 0.1232], ["N", 0.8333, 0.5, 0.1232], ["N", 0.0, 0.8333, 0.1232], ["N", 1.0, 0.3333, 0.1232], ["Ga", 0.1667, 0.6667, 0.1646], ["Ga", 0.3333, 1.0, 0.1646], ["Ga", 0.1667, 0.1667, 0.1646], ["Ga", 0.3333, 0.5, 0.1646], ["Ga", 0.5, 0.8333, 0.1646], ["Ga", 0.5, 0.3333, 0.1646], ["Ga", 0.6667, 0.6667, 0.1646], ["Ga", 0.8333, 1.0, 0.1646], ["Ga", 0.6667, 0.1667, 0.1646], ["Ga", 0.8333, 0.5, 0.1646], ["Ga", 0.0, 0.8333, 0.1646], ["Ga", 1.0, 0.3333, 0.1646], ["N", 0.0, 0.5, 0.1781], ["N", 0.1667, 0.8333, 0.1781], ["N", 0.0, 0.0, 0.1781], ["N", 0.1667, 0.3333, 0.1781], ["N", 0.3333, 0.6667, 0.1781], ["N", 0.3333, 0.1667, 0.1781], ["N", 0.5, 0.5, 0.1781], ["N", 0.6667, 0.8333, 0.1781], ["N", 0.5, 0.0, 0.1781], ["N", 0.6667, 0.3333, 0.1781], ["N", 0.8333, 0.6667, 0.1781], ["N", 0.8333, 0.1667, 0.1781], ["Ga", 0.0, 0.5, 0.2194], ["Ga", 0.1667, 0.8333, 0.2194], ["Ga", 0.0, 0.0, 0.2194], ["Ga", 0.1667, 0.3333, 0.2194], ["Ga", 0.3333, 0.6667, 0.2194], ["Ga", 0.3333, 0.1667, 0.2194], ["Ga", 0.5, 0.5, 0.2194], ["Ga", 0.6667, 0.8333, 0.2194], ["Ga", 0.5, 0.0, 0.2194], ["Ga", 0.6667, 0.3333, 0.2194], ["Ga", 0.8333, 0.6667, 0.2194], ["Ga", 0.8333, 0.1667, 0.2194], ["N", 0.1667, 0.6667, 0.233], ["N", 0.3333, 1.0, 0.233], ["N", 0.1667, 0.1667, 0.233], ["N", 0.3333, 0.5, 0.233], ["N", 0.5, 0.8333, 0.233], ["N", 0.5, 0.3333, 0.233], ["N", 0.6667, 0.6667, 0.233], ["N", 0.8333, 1.0, 0.233], ["N", 0.6667, 0.1667, 0.233], ["N", 0.8333, 0.5, 0.233], ["N", 0.0, 0.8333, 0.233], ["N", 1.0, 0.3333, 0.233], ["H", 0.3333, 1.0, 0.2545], ["H", 0.1667, 0.1667, 0.2545], ["H", 0.3333, 0.5, 0.2545], ["H", 0.5, 0.8333, 0.2545], ["H", 0.6667, 0.6667, 0.2545], ["H", 0.6667, 0.1667, 0.2545], ["H", 0.8333, 0.5, 0.2545], ["H", 0.0, 0.8333, 0.2545], ["H", 1.0, 0.3333, 0.2545], ["O", 0.3241, 0.6951, 0.63], ["O", 0.6393, 0.5714, 0.6737], ["O", 0.1715, 0.1149, 0.804], ["O", 0.3116, 0.9926, 0.7725], ["La", 0.4313, 0.8763, 0.7458], ["N", 0.1676, 0.6612, 0.6708], ["B", 0.2903, 0.4142, 0.7745], ["O", 0.3223, 0.278, 0.8384], ["O", 0.5141, 0.7524, 0.7816], ["O", 0.4029, 0.4459, 0.8849], ["O", 0.6656, 0.1083, 0.8289], ["La", 0.2184, 0.1734, 0.8866], ["O", 0.9494, 0.0664, 0.7102], ["O", 0.1842, 0.6906, 0.7206], ["O", 0.4186, 0.2025, 0.8021], ["O", 0.9046, 0.5275, 0.676], ["O", 0.3227, 0.1641, 0.7093], ["O", 0.8175, 0.686, 0.9654], ["La", 0.3441, 0.9116, 0.8935], ["B", 0.2251, 0.7161, 0.8268], ["O", 0.7785, 0.6432, 0.6325], ["B", 0.196, 0.6331, 0.642], ["O", 0.3592, 0.3555, 0.7619], ["O", 0.1756, 0.8898, 0.6305], ["O", 0.411, 0.9233, 0.6994], ["N", 0.0169, 0.8072, 0.8272], ["O", 0.6214, 0.8406, 0.9609], ["N", 0.0854, 0.6201, 0.819], ["O", 0.1285, 0.3704, 0.9625], ["La", 0.8764, 0.3002, 0.9309], ["B", 0.6604, 0.1848, 0.7639], ["O", 0.0377, 0.7546, 0.743], ["B", 0.1412, 0.8738, 0.8448], ["O", 0.2418, 0.8286, 0.8434], ["B", 0.5394, 0.5862, 0.6911], ["B", 0.6753, 0.7905, 0.7246], ["O", 0.4872, 0.9663, 0.9623], ["B", 0.9684, 0.2054, 0.8825], ["O", 0.6306, 0.263, 0.9372], ["O", 0.5288, 0.8826, 0.9197], ["B", 0.1921, 0.051, 0.9488], ["B", 0.5391, 0.1753, 0.6426], ["O", 0.8493, 0.3933, 0.973], ["O", 0.9947, 0.8948, 0.6885], ["B", 0.5696, 0.0298, 0.8484], ["O", 0.5223, 0.0915, 0.8672], ["B", 0.6948, 0.6171, 0.9502], ["N", 0.7968, 0.2992, 0.7667], ["B", 0.1698, 0.6007, 0.9035], ["O", 0.6384, 0.2959, 0.6307], ["B", 0.9074, 0.9952, 0.7352], ["O", 0.1995, 0.0077, 0.9222], ["B", 0.1435, 0.51, 0.7643], ["O", 0.1285, 0.4885, 0.9221], ["La", 0.278, 0.4672, 0.8457], ["O", 0.8109, 0.8514, 0.7361], ["B", 0.7959, 0.7203, 0.8995], ["La", 0.8494, 0.1448, 0.7968], ["O", 0.6946, 0.8863, 0.6275], ["O", 0.4004, 0.4479, 0.6995], ["O", 0.6659, 0.6591, 0.7914], ["La", 0.7281, 0.3239, 0.858], ["N", 0.3109, 0.6265, 0.9572], ["B", 0.9809, 0.6657, 0.8215], ["O", 0.2174, 0.5071, 0.7005], ["B", 0.5444, 0.9005, 0.9484], ["O", 0.8497, 0.2127, 0.8818], ["B", 0.0774, 0.6583, 0.7411], ["B", 0.2979, 0.1958, 0.8157], ["O", 0.8778, 0.4656, 0.8951], ["O", 0.2879, 0.6482, 0.8881], ["O", 0.5234, 0.5097, 0.6301], ["B", 0.3508, 0.5375, 0.6913], ["La", 0.85, 0.9399, 0.9328], ["O", 0.5353, 0.195, 0.7621], ["B", 0.6433, 0.7714, 0.7919], ["N", 0.3474, 0.7068, 0.8205], ["O", 0.3581, 0.5113, 0.7964], ["N", 0.0236, 0.5252, 0.755], ["O", 0.1671, 0.2982, 0.6321], ["B", 0.8686, 0.4368, 0.7557], ["O", 0.058, 0.9978, 0.9616], ["B", 0.5095, 0.4135, 0.8798], ["La", 0.6154, 0.4425, 0.779], ["B", 0.1912, 0.6185, 0.6975], ["O", 0.8269, 0.9503, 0.6682], ["O", 0.8359, 0.1172, 0.9603], ["N", 0.4546, 0.1742, 0.6652], ["La", 0.8452, 0.6568, 0.7047], ["O", 0.0775, 0.263, 0.8636], ["La", 0.2199, 0.9249, 0.6755], ["B", 0.0138, 0.5624, 0.66], ["O", 0.7908, 0.4961, 0.7447], ["B", 0.6465, 0.5729, 0.644], ["O", 0.5598, 0.5315, 0.9613], ["O", 0.9784, 0.0629, 0.7585], ["B", 0.9527, 0.4851, 0.818], ["N", 0.1549, 0.3882, 0.765], ["O", 0.0971, 0.6718, 0.9011], ["O", 0.93, 0.3578, 0.8238], ["B", 0.1953, 0.4988, 0.9493], ["O", 0.2683, 0.6413, 0.7709], ["N", 0.9412, 0.0825, 0.6248], ["B", 0.9473, 0.608, 0.8952], ["O", 0.5193, 0.6787, 0.8458], ["O", 0.7466, 0.8916, 0.8033], ["O", 0.6155, 0.8665, 0.7194], ["B", 0.5619, 0.284, 0.9184], ["B", 0.407, 0.1965, 0.6885], ["O", 0.1822, 0.9783, 0.8635], ["O", 0.3105, 0.1497, 0.9617], ["O", 0.9924, 0.145, 0.9065], ["B", 0.4135, 0.1213, 0.7791], ["B", 0.9623, 0.0027, 0.6834], ["O", 0.5167, 0.8886, 0.8536], ["La", 0.7594, 0.7132, 0.8435], ["O", 0.6399, 0.0536, 0.7665], ["N", 0.4618, 0.6549, 0.6798], ["N", 0.4937, 0.2971, 0.8968], ["La", 0.0588, 0.9156, 0.7805], ["O", 0.6226, 0.6503, 0.718], ["O", 0.513, 0.0422, 0.6327], ["N", 0.8967, 0.6962, 0.8876], ["O", 0.6102, 0.4741, 0.8599], ["N", 0.6993, 0.658, 0.9222], ["B", 0.8223, 0.9692, 0.6399], ["B", 0.371, 0.6504, 0.7922], ["La", 0.1871, 0.2729, 0.7241], ["La", 0.5489, 0.8865, 0.6705], ["O", 0.0782, 0.1276, 0.6687], ["N", 0.0538, 0.5411, 0.6322], ["B", 0.0664, 0.175, 0.6426], ["B", 0.4701, 0.7646, 0.8396], ["O", 0.7774, 0.8286, 0.8869], ["La", 0.4759, 0.641, 0.9193], ["N", 0.8483, 0.5349, 0.8176]]}, "definitions": "The barrier for holes is the channel's valence edge less the insulator's, and that for electrons is the insulator's conduction edge less the channel's. By our own rule, the glass's valence edge passes over one filled level for every 20 anions, which in oxides usually puts it 0.2 to 0.7 eV under the highest, and with nitrogen can put it further. Its conduction edge passes over up to as many empty levels that are spread over fewer than ten atoms.", "notes_on_the_results": {"known_limit": "Against 12 measured cases on GaN and SiC, ten of this method's conduction edges were within about 0.8 eV, as often high as low. MgO's was about 3 eV too low, and that of an oxide of Al and Ti 1.5 eV too high. So a change in the barrier for electrons between insulators was no better than predicting none. "}, "run_times": ["r²SCAN and HSE06 on the channel's crystal (4 atoms): 11 s on 16 vCPUs (Intel Xeon).", "melt, quench and vibrations of the glass with PET-MAD, 6 runs (118 atoms): 1,949 to 2,752 s each on 4 vCPUs (AMD EPYC).", "r²SCAN relaxation of the glass in the DFT code, 6 runs (118 atoms): 294 to 1,319 s each on 16 vCPUs (AMD EPYC, Intel Xeon).", "levels of the glass in the DFT code, once with HSE06 and twice with dielectric-dependent PBE0, 6 runs (118 atoms): 218 to 695 s each on 16 vCPUs (AMD EPYC, Intel Xeon).", "melt and quench of the insulator on the channel with PET-MAD, 10 runs (304 atoms): 1,348 to 1,981 s each on 16 vCPUs (AMD EPYC).", "r²SCAN relaxation of the stack in the DFT code, 10 runs (394 atoms): 494 to 1,292 s each on 16 vCPUs (AMD EPYC, Intel Xeon)."]}